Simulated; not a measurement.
{"formula": "K3Mg2PaSe6", "space_group": "C2/m", "property": "spin–orbit splittings at the band edges", "method": {"name": "r²SCAN with spin–orbit coupling", "program": "dft", "known_error": "In our tests on 11 semiconductors with no atom heavier than tellurium, r²SCAN's split-off energies were typically 5% under the measured ones (in Carrier and Wei, arXiv:cond-mat/0403409), while its gaps are usually too narrow, and its spin splittings have had only one test against measurement (Sakano et al., arXiv:1205.3005)."}, "notes": ["The bands, and so the gap, were made self-consistent with spin–orbit coupling, with no atom moved.", "The crystal has an inversion, which with time reversal keeps every level twofold, so no band's spins are split.", "Coordinates of k are in the reciprocal axes of the conventional cell.", "The remaining notes are on the crystal's structure and ground state.", "Few compounds of Pa have been made, so a missing competing phase is likelier than usual.", "The gap in r²SCAN+rVV10 is typically 20 to 30% too narrow, by our tests.", "With spin–orbit coupling a gap in r²SCAN+rVV10 is usually too narrow, so it needn't be nearer the real one than the gap without."], "values": {"r²SCAN_gap_without_the_coupling_eV": 1.89, "r²SCAN_gap_with_the_coupling_eV": 1.75, "valence_top_at": "near k = (0.65, 0.01, −0.06)", "conduction_bottom_at": "near k = (0.65, 0.01, −0.06)", "valence_spin_splitting_meV": 0, "valence_spin_splitting_coefficient_α_eV_Å": 0, "conduction_spin_splitting_meV": 0, "conduction_spin_splitting_coefficient_α_eV_Å": 0}, "structure": {"cell": {"a": 7.012, "b": 12.148, "c": 7.912, "beta": 107.15}, "sites": [["K", "2a", 0, 0, 0], ["K", "4g", 0, 0.3317, 0], ["Mg", "4h", 0, 0.1665, 0.5], ["Pa", "2d", 0, 0.5, 0.5], ["Se", "4i", 0.2341, 0, 0.7014], ["Se", "8j", 0.2336, 0.3334, 0.7008]], "relaxed_in": "r²SCAN+rVV10", "starting_structure": "a calculated one from the Alexandria database"}, "ground_state": {"method": "r²SCAN+rVV10", "program": "dft", "energy_above_hull_meV_per_atom": 0, "magnetic_order": "none"}, "notes_on_the_results": {"notes": ["Without the coupling, neither edge is a threefold level that lies clear of the other bands, so no split-off energy is given."]}, "run_times": {"this_property": ["r²SCAN single point, 2 runs (12 atoms): 13 s (30 k-points) and 36 s (120 k-points) on 4 vCPUs (Intel Xeon).", "r²SCAN single point with band energies (12 atoms, 30 k-points, bands at 78 k-points): 15 s on 16 vCPUs (Intel Xeon).", "r²SCAN single point with band energies (12 atoms, 30 k-points, bands at 35 k-points): 27 s on 4 vCPUs (Intel Xeon).", "r²SCAN+SOC single point with band energies (12 atoms, 30 k-points, with a search for the band edges over many further k-points): 25 s on 16 vCPUs (Intel Xeon).", "Together these used 16 vCPU-minutes."]}}